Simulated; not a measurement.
{"formula": "BaSrAuZn", "space_group": "Amm2", "property": "optical response and colour of a metal", "method": {"name": "r²SCAN", "program": "dft", "known_error": "In our tests on 21 metals, its reflectance near 633 nm missed the measured one by 4 percentage points in the median, but by 19 to 28 in copper, TiN and AuAl₂, and in an earlier test by 38 in VN."}, "notes": ["The spectrum is that of independent particles, without local fields or spin–orbit coupling. The free electrons' damping isn't calculated, but taken as 0.1 eV. The transitions between bands are smeared by 0.1 eV, and their lifetimes, which would smooth peaks and dips, are left out.", "A reflectance is a flat surface's at normal incidence, and the colour is that of its mirror reflection in daylight. They and ε are means over polarisations. The film is free-standing and has that mean ε, and the sunlight is AM1.5G. The sphere is far smaller than the wavelength, and a value for a range is a mean over photon energy.", "r²SCAN puts the filled d bands of Au too high, so any transitions from them begin too low, in a true metal by some tenths of an eV.", "The lowest plasmon is taken as the first energy at which ε₁ rises through zero with an ε₂ under 2, or under 5 if that zero is sharp. The strongest peak of energy loss can lie far higher."], "structure": {"cell": {"a": 4.6, "b": 4.697, "c": 12.065}, "sites": [["Ba", "2a", 0, 0, 0], ["Sr", "2b", 0.5, 0, 0.2839], ["Au", "2a", 0, 0, 0.7084], ["Zn", "2b", 0.5, 0, 0.593]], "relaxed_in": "r²SCAN", "starting_structure": "a calculated one from the Alexandria database"}, "values": {"unscreened_plasma_energy_of_free_electrons_eV": 3.32, "least_unscreened_plasma_energy_over_polarisations_eV": 2.26, "polarisation_of_plasmon_and_onset": "along a", "lowest_plasmon_eV": 7.55, "interband_onset_eV": null, "reflectance_percent": {"450 nm": 48, "550 nm": 58, "633 nm": 63, "650 nm": 64}, "permittivity_at_633_nm": {"ε1": -7.2, "ε2": 8.2}, "interband_ε2": {"0.5 eV": 63, "0.75 eV": 50, "1 eV": 33, "1.25 eV": 22, "1.5 eV": 15, "2 eV": 8.0, "3 eV": 4.1, "5 eV": 4.2}, "plasmonic_quality_−ε1/ε2_at_633_nm": 0.88, "colour_CIELAB": {"L*": 80, "a*": 2, "b*": 11, "C*": 11}, "sunlight_absorbed_by_an_opaque_piece_percent": 37, "daylight_through_a_10_nm_film_percent": 49, "width_of_hyperbolic_range_eV": 0.0, "absorption_of_a_small_sphere_in_water_um2_per_um3": {"400 to 700 nm": 39, "700 to 1350 nm": 6.3}, "mean_interband_ε2_from_800_to_2500_nm": 35}, "ground_state": {"method": "r²SCAN", "program": "dft", "energy_above_hull_meV_per_atom": 23, "magnetic_order": "none"}, "notes_on_the_results": {"notes": ["The free electrons' plasma energy is 3.32 eV (3.9 along a, 3.6 along b and 2.3 along c). The plasmon is given for light polarised along a, where the crystal conducts best. That polarisation's ε₁ first rises through zero at 4.47 eV, but with an ε₂ of 2.7 that is too damped to count as a plasmon. With such a loss a zero counts only if its width is under a fifth of its energy, and this one's width is 1.45 eV. The lowest zero that is sharp, or has little loss, is the plasmon at 7.55 eV. By axis, the lowest plasmons are: 7.55 eV (a zero at 4.47 eV is too damped) along a, 7.81 eV (a zero at 3.58 eV is too damped) along b and 2.87 eV (a zero at 0.26 eV is too damped) along c.", "Up to 8 eV, the mean ε₂ of the transitions between bands has a local peak of 5.0 at 5.3 eV. For light polarised along a, the ε₂ of the transitions between bands is already over 1 at 0.3 eV, the lowest energy that is looked at, so no onset is given. A clear window, in which it stays under 1 just above the plasmon, is looked for only where the plasmon lies under 5 eV.", "At 633 nm, by axis, ε is −11 + 7.9i along a, −5.6 + 6.4i along b and −5.2 + 10i along c. Depending on the polarisation, it reflects 73% along a, 60% along b and 56% along c, a contrast of 17 points.", "Between 0.5 and 5 eV, a small sphere of it in water absorbs with its most prominent peak at 3.41 eV, where its cross-section for each volume is 83 μm² per μm³ and ε is −3.0 + 2.5i for the polarisation that absorbs most. The sphere's plasmon needs ε₁ near −3.5 and a small ε₂.", "From 3.59 eV to 4.47 eV, ε₁ is negative for one polarisation and positive for another, and that is the widest of several such stretches. But to count as hyperbolic it has to be larger in size than ε₂ in both, and no such range is 0.05 eV wide. Within that stretch it comes nearest at 3.76 eV, where ε is −1.3 + 2.4i along a, 0.95 + 1.7i along b and −1.5 + 4.0i along c."]}, "run_times": {"this_property": ["r²SCAN single point with independent-particle optics (4 atoms, 480 k-points, 240-point k-mesh for the optics, 72 bands, k·p interpolation between the k-points): 58 s on 4 vCPUs (AMD EPYC)."]}}